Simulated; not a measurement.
{"formula": "C14H13N3OS", "space_group": "P-1", "property": "band gap under pressure", "method": {"name": "r²SCAN+rVV10, from cells of slightly less and more volume with the shape and atoms relaxed, at 0 K", "program": "dft", "known_error": "In our tests of r²SCAN on nine mostly stiff crystals without moments, the gap's dE/d ln V was on average 1.0 eV from the measured one and its dE/dP 7 meV per GPa, though a soft crystal's error per GPa can be many times that."}, "notes": ["Its molecules, chains or layers are only weakly bound to one another, so the modulus, and any slope per GPa, is rough.", "The remaining notes are on the crystal's structure and ground state.", "In a crystal of molecules, the gap in r²SCAN+rVV10 was typically 35 to 45% narrower than by G₀W₀ in our tests."], "caution": "Some of these results are doubtful; see the notes after them.", "structure": {"cell": {"a": 8.356, "b": 8.587, "c": 8.692, "alpha": 94.42, "beta": 92.86, "gamma": 93.15}, "sites": [["C", "2i", 0.0259, 0.2019, 0.1524], ["C", "2i", 0.0283, 0.4999, 0.3022], ["C", "2i", 0.0748, 0.5397, 0.8267], ["C", "2i", 0.0771, 0.6895, 0.9025], ["C", "2i", 0.1278, 0.2415, 0.2819], ["C", "2i", 0.13, 0.3908, 0.3569], ["C", "2i", 0.1627, 0.0509, 0.6312], ["C", "2i", 0.1752, 0.7367, 0.0471], ["C", "2i", 0.2246, 0.0981, 0.7792], ["C", "2i", 0.3606, 0.0296, 0.834], ["C", "2i", 0.3608, 0.8799, 0.5904], ["C", "2i", 0.3943, 0.6519, 0.2174], ["C", "2i", 0.4294, 0.9175, 0.7393], ["C", "2i", 0.4364, 0.7624, 0.4834], ["H", "2i", 0.0249, 0.0857, 0.0947], ["H", "2i", 0.0308, 0.6168, 0.3593], ["H", "2i", 0.0542, 0.099, 0.5856], ["H", "2i", 0.1502, 0.4523, 0.8697], ["H", "2i", 0.1653, 0.1836, 0.8504], ["H", "2i", 0.2034, 0.1539, 0.3249], ["H", "2i", 0.2108, 0.4222, 0.4576], ["H", "2i", 0.2657, 0.8237, 0.3127], ["H", "2i", 0.3454, 0.5757, -0.0073], ["H", "2i", 0.4116, 0.0648, 0.9493], ["H", "2i", 0.4335, 0.6479, 0.5315], ["H", "2i", 0.4361, 0.2039, 0.5254], ["H", "2i", 0.465, 0.14, 0.2223], ["O", "2i", 0.1389, 0.846, 0.1362], ["N", "2i", 0.2298, 0.9451, 0.5373], ["N", "2i", 0.3054, 0.65, 0.0784], ["N", "2i", 0.3556, 0.7504, 0.3323], ["S", "2i", 0.4574, 0.4715, 0.7659]], "relaxed_in": "r²SCAN+rVV10", "starting_structure": "a measured one from the Crystallography Open Database"}, "values": {"gap_slope_with_pressure_meV_per_GPa": -82.2, "gap_slope_with_log_volume_eV": 0.94, "least_direct_gap_slope_with_log_volume_eV": 0.55, "hydrostatic_bulk_modulus_GPa": 11.4}, "ground_state": {"method": "r²SCAN+rVV10", "program": "dft", "energy_above_hull_meV_per_atom": 191, "band_gap_eV": 2.61, "magnetic_order": "none"}, "notes_on_the_results": {"notes": ["With 2% less and more volume (steps of 0.02 in ln V), and the shape and atoms relaxed, the pressure changes by +0.25 and −0.21 GPa, which is a bulk modulus of 11.4 GPa. Each 1% of volume changes a by 0.29%, b by 0.38% and c by 0.33%, and the angles too.", "The r²SCAN+rVV10 gap changes by −19 meV when squeezed and by +19 meV when stretched, so dE/d ln V is 0.94 eV and dE/dP is −82.2 meV per GPa.", "The least direct gap changes by −10 meV when squeezed and by +11 meV when stretched, so its dE/d ln V is 0.55 eV and its dE/dP is −48.0 meV per GPa.", "A slope of under 1 eV in the volume is within the method's error, so even its sign is unsure.", "The remaining notes are on the crystal's structure and ground state.", "Its volume ends 7% smaller than in the measured structure from which it began. The calculation leaves out thermal and zero-point expansion."]}, "run_times": {"this_property": ["r²SCAN+rVV10 relaxation in a fixed cell, 11 runs (64 atoms, 80 k-points): from 47 s (1 step) to 4.1 min (10 steps) on 16 vCPUs (Intel Xeon), summing to 27 min.", "r²SCAN+rVV10 single point with band energies, 3 runs (64 atoms, 16 k-points, bands at 57 k-points): 29 to 38 s each on 16 vCPUs (Intel Xeon), summing to 1.7 min.", "Together these used 7.7 vCPU-hours."]}}